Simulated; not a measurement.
{"formula": "Rb2Ga2O(PO4)2", "space_group": "P-1", "property": "electric field gradients and quadrupole couplings", "method": {"name": "r²SCAN", "program": "dft", "known_error": "In our tests on 74 crystals, 83 quadrupole couplings of various elements lay typically 10% from the measured ones, and within 25% four times in five, though small ones can be far off."}, "notes": ["The gradients are for atoms at rest. Vzz is the tensor's principal value of largest size. A coupling is the size of eQVzz/h, for the isotope's tabulated quadrupole moment Q (Stone, IAEA, INDC(NDS)-0833, 2021). A site's number counts its element's sites in the structure's order.", "The remaining notes are on the crystal's structure and ground state.", "The gap in r²SCAN is typically 20 to 30% too narrow, by our tests."], "structure": {"cell": {"a": 4.864, "b": 7.173, "c": 7.676, "alpha": 97.12, "beta": 107.31, "gamma": 108.57}, "sites": [["Rb", "2i", 0.2106, 0.8065, 0.6533], ["Ga", "2i", 0.172, 0.2456, 0.9735], ["P", "2i", 0.3815, 0.6582, 0.2411], ["O", "1a", 0, 0, 0], ["O", "2i", 0.0586, 0.6728, 0.216], ["O", "2i", 0.326, 0.4282, 0.2045], ["O", "2i", 0.3896, 0.226, 0.5677], ["O", "2i", 0.4751, 0.7419, 0.0798]], "relaxed_in": "r²SCAN", "starting_structure": "a calculated one from the Open Quantum Materials Database"}, "values": {"sites": {"Rb": {"Vzz_1e21_V_per_m2": 3.96, "asymmetry": 0.61, "isotope": "87Rb", "quadrupole_coupling_size_MHz": 12.8, "highest_NQR_line_MHz": 6.78}, "Ga": {"Vzz_1e21_V_per_m2": -5.82, "asymmetry": 0.29, "Vzz_axis": "towards a neighbouring O", "isotope": "69Ga", "quadrupole_coupling_size_MHz": 24.0, "highest_NQR_line_MHz": 12.2}, "P": {"Vzz_1e21_V_per_m2": -4.47, "asymmetry": 0.13}, "O1": {"Vzz_1e21_V_per_m2": 12.0, "asymmetry": 0.06, "isotope": "17O", "quadrupole_coupling_size_MHz": 7.42, "highest_NQR_line_MHz": 2.22}, "O2": {"Vzz_1e21_V_per_m2": 10.4, "asymmetry": 0.55, "isotope": "17O", "quadrupole_coupling_size_MHz": 6.44, "highest_NQR_line_MHz": 1.83}, "O3": {"Vzz_1e21_V_per_m2": 10.4, "asymmetry": 0.41, "isotope": "17O", "quadrupole_coupling_size_MHz": 6.45, "highest_NQR_line_MHz": 1.88}, "O4": {"Vzz_1e21_V_per_m2": 7.73, "asymmetry": 0.07, "isotope": "17O", "quadrupole_coupling_size_MHz": 4.78, "highest_NQR_line_MHz": 1.43}, "O5": {"Vzz_1e21_V_per_m2": 9.94, "asymmetry": 0.55, "isotope": "17O", "quadrupole_coupling_size_MHz": 6.15, "highest_NQR_line_MHz": 1.75}}}, "ground_state": {"method": "r²SCAN", "program": "dft", "energy_above_hull_meV_per_atom": 10, "magnetic_order": "none"}, "notes_on_the_results": {"notes": ["By Löwdin's projections, Ga's p orbital along the axis of Vzz holds 0.42 electrons, and the two across it 0.42 each on average. These counts move charge from anions to cations, so they compare only between sites with like neighbours, and to about 0.03 electron. In our tests an imbalance of under 0.2 electron followed the gradient poorly."]}, "run_times": {"this_property": ["r²SCAN single point with electric field gradients (15 atoms, 192 k-points): 21 s on 16 vCPUs (Intel Xeon).", "r²SCAN single point (15 atoms, 192 k-points): 10 s on 16 vCPUs (AMD EPYC).", "Together these used 8.3 vCPU-minutes."]}}